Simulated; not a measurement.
{"material": "amorphous SiO₂/largely crystalline HfO₂ with an oxide layer of 50% La and 50% Nb", "family": "dipole layers between amorphous silica and largely crystalline hafnia", "design": {"dopant": "La", "codopant": "Nb", "share": 50}, "added_cations_1e14_per_cm2": {"La": 3.63, "Nb": 3.63}, "method": "Learned potentials made this structure. NEP89 quenched the two films, and PET-MAD relaxed them, and then, with every mass set to 25 u, melted the middle of the stack at 5000 K, held it at 3200 K for 4.5 ps, cooled it to 1400 K in 9 ps and then to 100 K, and relaxed it. r²SCAN at 500 eV (PAW, Γ point, dipole correction) then relaxed it for up to 12 steps, towards 0.12 eV/Å. Atoms tagged 0 stayed where the potentials put them, and those tagged 2 moved as one body. The undoped stacks' and crystalline oxides' values were calculated beforehand in the DFT code, with the same PAW files. A threshold shift is the vacuum step of a blank, which is the same stack with a layer of HfO₂, less this stack's.", "check_against_measurements": "This method missed its check: for six elements, differences between mean shifts were 0.32 V off, where 0.25 was allowed and predicting no change gives 0.44. That supports a large change's direction, and not its size. The other quantities are unchecked. No measured shift was compared for Nb.", "limits": "There is no silicon channel, gate metal or fixed charge, and the layer was put at the interface by hand. The potentials have no explicit long-range electrostatics. PET-MAD's energies favour large dipoles more than r²SCAN's do, so it probably exaggerates differences between layers. The slab's free faces can set its gap. The melt's height is fixed by an assumed volume for each oxide, which the added thickness mostly repeats.", "note": "This is one small glass. Its step scatters from glass to glass by 0.6 to 1.2 V, depending on the layer, so only the mean of many is a prediction. A state's shares are as the DFT code divides it among the atoms, and another division would give other shares.", "zero_of_the_shifts": "The blank only adds HfO₂ to HfO₂, which should shift nothing, yet its vacuum step lies 0.26 ± 0.05 V from that of the stack with no layer, for an unknown cause. So the zero of these shifts is unsure by about that much, and those from the blank were mostly more negative than the measured ones.", "threshold_shift_of_all_cells_V": {"mean": -0.347, "standard_error": 0.067, "cells": 127, "mean_from_the_stack_with_no_layer": -0.077}, "r2SCAN": {"vacuum_step_hafnia_less_silica_eV": -1.944, "slab_gap_eV": 3.234, "highest_filled_state_shares": {"Si": 0.03, "O": 0.96, "Hf": 0.0, "La": 0.0, "Nb": 0.0}, "lowest_empty_state_shares": {"Si": 0.0, "O": 0.32, "Hf": 0.04, "La": 0.04, "Nb": 0.59}, "threshold_shift_V": 0.012, "largest_force_left_eV_per_angstrom": 0.087, "dopants": {"La": {"effective_coordination_number": 5.49, "oxygen_bond_angstrom": 2.438, "share_of_its_oxygens_on_Si": 0.37, "share_of_its_oxygens_on_Hf": 0.32}, "Nb": {"effective_coordination_number": 4.68, "oxygen_bond_angstrom": 1.937, "share_of_its_oxygens_on_Si": 0.11, "share_of_its_oxygens_on_Hf": 0.5}}, "Si_O_Si_bridges": 43, "oxygens_on_one_Si": 11, "O_O_bonds": 0}, "structure_from_the_learned_potentials": {"cell_angstrom": [10.5, 10.5, 30.0], "elements": "Si O O O O Si Si O O O Si O Si O O Si Si O Si Si O O O O O O O Si O O Si O O O O O O O Si O Si Si O O Si O Si O O O O Si O O O O Si O O O Si O O Si O O Si O O Si Si Si O Hf Hf O O O O O O O O Hf O Hf O O O O O Hf O Hf O Hf O O O O O Hf Hf O O Hf Hf O O O O O Hf Hf O O O O Hf Hf O O O O Hf Hf O O O O Hf Hf O O Hf Hf O Hf Hf O O O Hf O O O O O O La O O Nb O O O Nb O O O O Nb Nb O La O La La", "tags": "000001011011011100101010101100101100001101100101011011011110000110100100221222121111112221212121122121112212111222111122122112111222222112212211111111111111111111111111", "positions_angstrom": [[2.89, 8.423, 5.96], [7.888, 6.806, 6.308], [8.286, 2.009, 7.286], [9.665, 8.575, 5.812], [4.387, 8.602, 5.384], [9.021, 1.851, 14.252], [6.776, 9.222, 8.841], [4.339, 3.955, 9.434], [1.941, 6.838, 12.538], [8.072, 8.752, 7.978], [10.338, 9.989, 12.696], [0.147, 6.396, 10.485], [1.938, 3.24, 7.027], [7.42, 9.906, 10.173], [7.142, 7.871, 15.25], [9.106, 6.008, 10.114], [1.843, 8.073, 8.501], [3.144, 2.26, 6.547], [6.654, 4.599, 17.576], [1.388, 6.0, 6.502], [5.551, 2.0, 10.751], [4.971, 0.527, 5.795], [9.779, 10.437, 11.237], [1.742, 9.541, 5.603], [8.778, 4.636, 10.987], [8.966, 5.626, 8.496], [8.254, 7.24, 10.761], [9.745, 3.745, 11.954], [0.643, 9.047, 7.96], [0.4, 2.81, 6.723], [0.052, 1.083, 10.346], [2.182, 4.626, 6.264], [4.692, 1.554, 13.186], [7.461, 1.435, 14.288], [7.006, 9.18, 5.55], [5.868, 2.868, 6.239], [1.496, 6.551, 8.033], [10.315, 5.756, 6.204], [2.292, 9.821, 11.018], [6.059, 8.033, 9.78], [8.16, 8.385, 6.383], [4.242, 1.512, 11.644], [3.572, 3.583, 18.972], [10.125, 0.452, 6.332], [8.85, 5.644, 6.873], [1.568, 0.554, 10.292], [0.329, 9.528, 6.422], [2.2, 8.499, 10.049], [4.987, 1.571, 8.298], [3.044, 2.54, 11.128], [1.44, 9.608, 12.444], [9.874, 1.693, 7.304], [10.314, 2.489, 11.102], [3.763, 10.431, 11.363], [2.157, 7.042, 5.524], [1.534, 0.933, 17.17], [7.111, 8.415, 10.99], [2.363, 5.054, 10.686], [9.71, 8.757, 13.527], [5.635, 9.435, 7.714], [4.702, 1.822, 6.706], [6.578, 3.609, 8.6], [3.113, 8.473, 7.577], [1.246, 5.814, 11.554], [6.687, 8.739, 12.488], [1.97, 3.516, 8.612], [2.852, 3.72, 9.982], [10.328, 1.296, 8.789], [8.047, 4.34, 6.409], [5.417, 2.767, 9.327], [7.188, 3.207, 7.131], [5.518, 9.542, 6.101], [3.484, 2.109, 22.788], [10.483, 0.638, 24.181], [1.77, 7.43, 19.274], [6.979, 2.108, 22.792], [5.228, 4.596, 24.558], [5.234, 7.037, 24.608], [5.257, 5.999, 20.637], [5.235, 9.845, 24.554], [10.132, 6.65, 15.111], [1.583, 0.762, 20.17], [8.718, 8.731, 20.929], [3.514, 10.068, 20.403], [8.537, 10.058, 15.87], [0.043, 4.74, 20.474], [10.48, 4.636, 22.601], [10.478, 7.36, 22.795], [10.488, 9.887, 22.596], [7.095, 3.627, 19.033], [1.736, 9.842, 24.552], [6.544, 7.542, 17.24], [3.481, 4.637, 22.602], [3.55, 4.992, 20.497], [10.481, 2.111, 22.794], [6.941, 5.032, 20.587], [1.808, 8.75, 20.933], [3.482, 7.357, 22.798], [8.729, 4.596, 24.556], [8.782, 3.476, 20.971], [6.986, 7.356, 22.789], [1.895, 2.345, 18.838], [8.857, 7.428, 19.293], [0.071, 6.042, 18.791], [1.736, 1.784, 24.604], [3.484, 0.638, 24.179], [5.3, 2.279, 19.235], [8.727, 7.04, 24.616], [5.201, 8.971, 16.841], [7.265, 5.955, 18.616], [5.154, 0.801, 20.672], [3.488, 9.882, 22.597], [6.982, 5.89, 24.185], [8.73, 3.226, 23.083], [5.288, 3.475, 20.912], [3.066, 9.022, 18.645], [8.788, 6.004, 20.727], [8.784, 0.749, 20.814], [6.98, 0.64, 24.183], [8.731, 8.476, 23.08], [5.154, 8.854, 20.914], [1.729, 4.592, 24.556], [8.735, 9.849, 24.548], [5.514, 3.35, 17.305], [8.635, 2.138, 19.429], [1.731, 8.473, 23.08], [0.041, 8.596, 19.073], [1.717, 3.472, 20.784], [2.128, 6.25, 16.423], [5.229, 1.789, 24.611], [5.23, 3.228, 23.083], [5.234, 8.474, 23.082], [1.725, 7.035, 24.61], [6.982, 9.886, 22.6], [10.477, 5.888, 24.186], [6.839, 9.99, 20.454], [10.367, 3.224, 18.905], [1.732, 3.226, 23.081], [3.478, 5.888, 24.188], [1.817, 3.726, 17.188], [8.729, 1.789, 24.61], [6.983, 4.634, 22.601], [10.461, 10.068, 20.483], [7.127, 8.603, 18.932], [4.782, 0.934, 16.023], [5.514, 5.785, 17.014], [9.693, 2.068, 15.761], [10.13, 0.788, 13.662], [9.058, 3.208, 13.335], [6.144, 9.945, 14.322], [9.717, 0.574, 18.454], [2.932, 9.51, 15.476], [10.273, 0.378, 16.678], [3.703, 1.041, 18.626], [6.952, 1.042, 18.971], [7.861, 4.378, 16.521], [9.042, 8.214, 15.394], [0.46, 4.681, 12.45], [0.3, 9.137, 16.121], [1.728, 6.059, 20.781], [3.245, 6.112, 18.739], [3.727, 10.179, 16.946], [3.295, 4.928, 16.989], [8.69, 7.461, 17.185], [1.732, 7.705, 14.536], [3.839, 4.427, 15.311], [5.52, 2.91, 14.94], [10.189, 4.874, 16.657]]}, "structure_after_r2SCAN": {"cell_angstrom": [10.5, 10.5, 30.0], "elements": "Si O O O O Si Si O O O Si O Si O O Si Si O Si Si O O O O O O O Si O O Si O O O O O O O Si O Si Si O O Si O Si O O O O Si O O O O Si O O O Si O O Si O O Si O O Si Si Si O Hf Hf O O O O O O O O Hf O Hf O O O O O Hf O Hf O Hf O O O O O Hf Hf O O Hf Hf O O O O O Hf Hf O O O O Hf Hf O O O O Hf Hf O O O O Hf Hf O O Hf Hf O Hf Hf O O O Hf O O O O O O La O O Nb O O O Nb O O O O Nb Nb O La O La La", "tags": "000001011011011100101010101100101100001101100101011011011110000110100100221222121111112221212121122121112212111222111122122112111222222112212211111111111111111111111111", "positions_angstrom": [[2.89, 8.423, 5.96], [7.888, 6.806, 6.308], [8.286, 2.009, 7.286], [9.665, 8.575, 5.812], [4.387, 8.602, 5.384], [9.01, 1.849, 14.168], [6.776, 9.222, 8.841], [4.354, 3.954, 9.43], [2.015, 6.918, 12.37], [8.072, 8.752, 7.978], [10.364, 9.999, 12.624], [0.169, 6.399, 10.426], [1.938, 3.24, 7.027], [7.411, 9.898, 10.178], [7.073, 7.78, 14.996], [9.12, 6.011, 10.098], [1.843, 8.073, 8.501], [3.144, 2.26, 6.547], [6.612, 4.554, 17.262], [1.388, 6.0, 6.502], [5.585, 1.988, 10.729], [4.971, 0.527, 5.795], [9.797, 10.526, 11.205], [1.742, 9.541, 5.603], [8.827, 4.631, 10.971], [8.966, 5.626, 8.496], [8.277, 7.231, 10.765], [9.84, 3.777, 11.917], [0.643, 9.047, 7.96], [0.4, 2.81, 6.723], [0.127, 1.126, 10.324], [2.182, 4.626, 6.264], [4.682, 1.498, 13.114], [7.447, 1.491, 14.115], [7.006, 9.18, 5.55], [5.868, 2.868, 6.239], [1.496, 6.551, 8.033], [10.315, 5.756, 6.204], [2.323, 9.81, 10.97], [6.085, 7.998, 9.746], [8.16, 8.385, 6.383], [4.261, 1.464, 11.569], [3.54, 3.522, 18.654], [10.125, 0.452, 6.332], [8.85, 5.644, 6.873], [1.615, 0.535, 10.22], [0.329, 9.528, 6.422], [2.215, 8.477, 10.037], [4.987, 1.571, 8.298], [3.063, 2.496, 11.083], [1.465, 9.648, 12.395], [9.874, 1.693, 7.304], [10.481, 2.548, 11.079], [3.813, 10.389, 11.273], [2.157, 7.042, 5.524], [1.545, 0.805, 16.839], [7.115, 8.389, 10.963], [2.394, 5.027, 10.667], [9.697, 8.71, 13.308], [5.635, 9.435, 7.714], [4.702, 1.822, 6.706], [6.578, 3.609, 8.6], [3.113, 8.473, 7.577], [1.286, 5.844, 11.477], [6.653, 8.694, 12.444], [1.97, 3.516, 8.612], [2.867, 3.696, 9.962], [10.328, 1.296, 8.789], [8.047, 4.34, 6.409], [5.425, 2.766, 9.316], [7.188, 3.207, 7.131], [5.518, 9.542, 6.101], [3.47, 1.987, 22.44], [10.469, 0.516, 23.833], [1.744, 7.316, 18.905], [6.965, 1.986, 22.444], [5.214, 4.474, 24.209], [5.22, 6.915, 24.26], [5.267, 5.885, 20.348], [5.221, 9.723, 24.206], [10.062, 6.555, 14.838], [1.546, 0.656, 19.857], [8.701, 8.624, 20.597], [3.486, 9.958, 20.07], [8.499, 9.978, 15.583], [0.011, 4.639, 20.131], [10.466, 4.514, 22.252], [10.464, 7.238, 22.447], [10.474, 9.765, 22.248], [7.09, 3.531, 18.659], [1.722, 9.72, 24.204], [6.471, 7.487, 16.948], [3.466, 4.515, 22.254], [3.548, 4.916, 20.182], [10.467, 1.989, 22.446], [6.942, 4.905, 20.248], [1.798, 8.624, 20.584], [3.467, 7.235, 22.45], [8.715, 4.474, 24.208], [8.74, 3.359, 20.627], [6.971, 7.234, 22.441], [1.867, 2.269, 18.55], [8.833, 7.323, 18.975], [0.018, 5.922, 18.46], [1.721, 1.662, 24.256], [3.47, 0.516, 23.831], [5.277, 2.18, 18.891], [8.713, 6.918, 24.267], [5.167, 8.953, 16.557], [7.236, 5.862, 18.297], [5.136, 0.693, 20.325], [3.473, 9.76, 22.249], [6.968, 5.768, 23.836], [8.716, 3.104, 22.735], [5.293, 3.357, 20.564], [3.015, 8.949, 18.298], [8.772, 5.893, 20.411], [8.756, 0.647, 20.481], [6.966, 0.518, 23.835], [8.717, 8.354, 22.732], [5.129, 8.746, 20.567], [1.715, 4.47, 24.208], [8.721, 9.727, 24.2], [5.44, 3.326, 17.006], [8.618, 2.019, 19.083], [1.716, 8.351, 22.732], [0.016, 8.477, 18.746], [1.697, 3.357, 20.454], [2.012, 6.209, 16.311], [5.215, 1.667, 24.262], [5.216, 3.106, 22.734], [5.22, 8.352, 22.733], [1.711, 6.912, 24.262], [6.968, 9.764, 22.251], [10.462, 5.766, 23.838], [6.818, 9.895, 20.116], [10.338, 3.126, 18.583], [1.718, 3.104, 22.732], [3.464, 5.766, 23.84], [1.793, 3.61, 16.876], [8.715, 1.667, 24.262], [6.968, 4.512, 22.253], [10.438, 9.955, 20.138], [7.106, 8.516, 18.624], [4.742, 0.944, 15.844], [5.439, 5.739, 16.746], [9.613, 2.064, 15.692], [10.145, 0.735, 13.687], [9.165, 3.214, 13.29], [6.135, 9.978, 14.222], [9.737, 0.444, 18.164], [2.942, 9.492, 15.127], [10.274, 0.267, 16.382], [3.64, 0.979, 18.357], [6.928, 0.946, 18.628], [7.737, 4.34, 16.119], [8.967, 8.108, 15.112], [0.511, 4.758, 12.441], [0.26, 9.016, 15.872], [1.696, 5.942, 20.421], [3.304, 6.064, 18.461], [3.648, 10.166, 16.644], [3.243, 4.863, 16.748], [8.638, 7.392, 16.896], [1.719, 7.625, 14.398], [3.77, 4.496, 15.036], [5.529, 2.998, 14.683], [10.12, 4.74, 16.33]]}, "run_times": ["melt and quench of 2 cells with the learned potential PET-MAD, 64 runs (168 atoms): 2,417 to 5,120 s each on 4 vCPUs (AMD EPYC, Intel Xeon).", "r²SCAN relaxation, 127 runs (168 atoms): 125 to 1,059 s each on 16 vCPUs (AMD EPYC, Intel Xeon).", "HSE06 single point, 4 runs (168 atoms): 414 to 1,059 s each on 16 vCPUs (AMD EPYC, Intel Xeon)."]}